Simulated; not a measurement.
{"series": "Core levels of the products of the adsorption of O2 on Si₀.₅Ge₀.₅(100)", "what_changes": "how the surface is ended", "about": "These values are gathered from the members' own records, and the series may have further members that aren't given here. A pair of members is compared in the methods that have both. The methods disagree on it if two put it in opposite orders, each by more than any stated margin, and it's otherwise too close to tell if one is within that margin. Signs are counted likewise. A percentage is null where the mean size is within the margin. Agreement between methods doesn't show that they're right.", "quantities": [{"quantity": "O 1s binding energy from the clean face's vacuum level, in eV", "methods_and_checks": ["Plane-wave PAW DFT in VASP 6.6.1, as the difference of total energies with and without a core hole, corrected on a surface for the hole's periodic images. Each functional takes the same structure, which r²SCAN+rVV10 in our DFT code relaxed, mostly from a learned potential's proposal. Each element's binding energies are tied to one measured line, so the functionals' agreement on their size shows little, and it's their changes between members that test them. The runs have a frozen core, and on our test molecules r²SCAN's 2p shifts of Al, Si, P and S were on average 6 to 7% larger than all-electron PySCF's, by up to 0.6 eV, and some metals' were off by as large a share or more. A small shift whose initial- and final-state parts nearly cancel can be off by a larger one. A member with unlike atoms of an element gives the sort that its note names. Unless the quantity names an element, that atom can be of another element from one member to the next, as the one that binds comes first. Outside metals each face has its own zero, its vacuum level, so a change of binding energy between faces includes that of their potentials, and spectra wouldn't show it as it stands. Members can differ in their site and coverage, and their own records have the known errors."], "members": [{"member": "bare Si₀.₅Ge₀.₅(100), with buckled dimers (p(2×2))", "note": "1s of O, bonded to 2 Si and Ge of the surface", "r²SCAN": 536.59, "HSE06": 536.48, "PBEsol": 536.58}, {"member": "Si₀.₅Ge₀.₅(100)-(2×1), with one Cl on each dimer atom", "note": "1s of O, bonded to 2 Si of the surface", "r²SCAN": 537.16, "HSE06": 537.1, "PBEsol": 537.12}, {"member": "Si₀.₅Ge₀.₅(100)-(2×1), with one H on each dimer atom", "note": "1s of O in O2, bonded to O, and to Si of the surface; its own record has a doubt. Its energy was slow to settle, probably as electrons drifted into a level that the hole pulls down, so every functional's value may include some or all of that transfer.", "r²SCAN": 536.31, "HSE06": 536.48, "PBEsol": 536.31}, {"member": "Si₀.₅Ge₀.₅(100), with OH on each dimer's Si and H on its Ge, on alternate sides of the row", "note": "1s of O in O2, bonded to O, and to Si of the surface; its own record has a doubt. Its energy was slow to settle, probably as electrons drifted into a level that the hole pulls down, so every functional's value may include some or all of that transfer.", "r²SCAN": 536.04, "HSE06": 536.26, "PBEsol": 536.04}], "agreement": {"margin": 0.1, "all methods": {"on_each_member's_sign": {"agree": 4, "disagree": 0}, "on_each_pair's_order": {"agree": 5, "disagree": 0, "too_close_to_tell": 1}}, "HSE06 against r²SCAN": {"on_each_member's_sign": {"agree": 4, "disagree": 0}, "on_each_pair's_order": {"agree": 5, "disagree": 0, "too_close_to_tell": 1}, "mean_difference": 0.055, "mean_absolute_difference_as_percent_of_the_mean_size": 0.0, "mean_absolute_difference_in_changes_between_members_as_percent_of_their_mean_size": 33.5}, "PBEsol against r²SCAN": {"on_each_member's_sign": {"agree": 4, "disagree": 0}, "on_each_pair's_order": {"agree": 6, "disagree": 0}, "mean_difference": -0.0125, "mean_absolute_difference_as_percent_of_the_mean_size": 0.0, "mean_absolute_difference_in_changes_between_members_as_percent_of_their_mean_size": 3.6}}}, {"quantity": "shift from the substrate's own line, of a surface atom that the species has changed, in eV", "methods_and_checks": ["Plane-wave PAW DFT in VASP 6.6.1, as the difference of total energies with and without a core hole, corrected on a surface for the hole's periodic images. Each functional takes the same structure, which r²SCAN+rVV10 in our DFT code relaxed, mostly from a learned potential's proposal. Each element's binding energies are tied to one measured line, so the functionals' agreement on their size shows little, and it's their changes between members that test them. The runs have a frozen core, and on our test molecules r²SCAN's 2p shifts of Al, Si, P and S were on average 6 to 7% larger than all-electron PySCF's, by up to 0.6 eV, and some metals' were off by as large a share or more. A small shift whose initial- and final-state parts nearly cancel can be off by a larger one. A member with unlike atoms of an element gives the sort that its note names. Unless the quantity names an element, that atom can be of another element from one member to the next, as the one that binds comes first. Outside metals each face has its own zero, its vacuum level, so a change of binding energy between faces includes that of their potentials, and spectra wouldn't show it as it stands. Members can differ in their site and coverage, and their own records have the known errors."], "members": [{"member": "bare Si₀.₅Ge₀.₅(100), with buckled dimers (p(2×2))", "note": "2p3/2 of surface Si bonded to 2 Ge, and to 2 O of the species", "r²SCAN": 1.53, "HSE06": 1.52, "PBEsol": 1.37}, {"member": "Si₀.₅Ge₀.₅(100)-(2×1), with one Cl on each dimer atom", "note": "2p3/2 of surface Si bonded to Cl and Ge, and to 2 O of the species", "r²SCAN": 2.29, "HSE06": 2.23, "PBEsol": 2.04}, {"member": "Si₀.₅Ge₀.₅(100)-(2×1), with one H on each dimer atom", "note": "2p3/2 of surface Si bonded to H and 2 Ge, and to O of the species", "r²SCAN": 0.99, "HSE06": 0.99, "PBEsol": 0.84}, {"member": "Si₀.₅Ge₀.₅(100), with OH on each dimer's Si and H on its Ge, on alternate sides of the row", "note": "2p3/2 of surface Si bonded to O and 2 Ge, and to O of the species", "r²SCAN": 1.58, "HSE06": 1.58, "PBEsol": 1.4}], "agreement": {"margin": 0.1, "all methods": {"on_each_member's_sign": {"agree": 4, "disagree": 0}, "on_each_pair's_order": {"agree": 5, "disagree": 0, "too_close_to_tell": 1}}, "HSE06 against r²SCAN": {"on_each_member's_sign": {"agree": 4, "disagree": 0}, "on_each_pair's_order": {"agree": 5, "disagree": 0, "too_close_to_tell": 1}, "mean_difference": -0.0175, "mean_absolute_difference_as_percent_of_the_mean_size": 1.1, "mean_absolute_difference_in_changes_between_members_as_percent_of_their_mean_size": 4.8}, "PBEsol against r²SCAN": {"on_each_member's_sign": {"agree": 4, "disagree": 0}, "on_each_pair's_order": {"agree": 5, "disagree": 0, "too_close_to_tell": 1}, "mean_difference": -0.185, "mean_absolute_difference_as_percent_of_the_mean_size": 11.6, "mean_absolute_difference_in_changes_between_members_as_percent_of_their_mean_size": 8.1}}}]}